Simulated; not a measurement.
{"what": "The least recoil energy that knocks F off a surface, as in sputtering and in the ion step of plasma atomic layer etching", "surface": "AlN(0001), with three F for every four top Al atoms", "kick": "It's given to the F atom, along the outward normal.", "series": "Other records change the material, its ending, the modifier, its coverage, the kicked atoms or the angle.", "method": "Born–Oppenheimer molecular dynamics in plane-wave PAW DFT, with r²SCAN in VASP, a cutoff of 400 eV and no dipole correction. It has Γ alone, Gaussian smearing of 0.08 eV, whose free energy it follows, and the PAW files Al, F, H and N.", "search": "The kicked atoms are given one common velocity, and the rest start still, at 0 K. Velocity Verlet moves them on VASP's forces, with no thermostat and a time step that keeps each move under about 0.1 Å. As bonds stretch, the electrons are solved again from spin-polarised starts, and a lower state is taken. A trial near the threshold then goes back to about where that state became the lower. The energy that it still gains is added to the outward motion of the kicked atoms and their ligands. A trial ends once the leading atom has turned back, or has come clear, with whatever it carries, by 2.5 Å more than the covalent radii's sum and at least 4 Å, or by 0.8 Å less once it's over the whole slab and pulled by under 0.2 eV/Å. One that does neither in 1.6 ps or 700 steps, or that nears the slab's next image, counts as not leaving. One that is clear counts as leaving if it has energy to spare. That is its kinetic energy along the normal, less the binding that remains and the numerical drift of the total energy, of which a hot molecule, or one with atoms that weren't kicked, is charged only its rise's share. The binding comes from the slab and the fragment calculated apart, each neutral and as it stands. Kicks are tried until one that takes it off and one that doesn't lie within 6%. That assumes that a stronger kick never does less, which can fail where the atom runs into others or can take them with it. Where that seemed likely, a weaker kick was tried too.", "limits": "This is one site and one direction, and counts only the first flight. What leaves is taken to be neutral, and the electrons stay in their lowest state that was found. Their total spin is free to change, which a real flight may be too quick for, and would then cost more. There are no vibrations, which would spread the threshold, and no spin–orbit coupling, which would lower it for a heavy open-shell atom. It isn't the ion energy at which sputtering begins, since an ion passes on only part of its energy, and that has to be turned outwards.", "check_against_measurements": "Three thresholds in r²SCAN were checked against electron-beam damage. A threshold's largest part is the energy to free an atom, which was checked by 24 elements' cohesive energies, without zero-point or spin–orbit terms. In r²SCAN those are a mean of 0.36 eV (6%) off, and the differences between elements 0.51 eV (25%), of which 94% have the right sign. The three thresholds meet the marks that were set beforehand, and those differences miss theirs, of 20%. Neither check has a surface of this sort, so it's unchecked.", "slab": "Al₄₈F₉H₉N₄₈, over 100 Å². The slab was cut from the bulk crystal, with 4 bilayers, and H on three in four of the back's N atoms, which fills its bands. The lowest 2 bilayers and those H are held. The top's arrangement is the lowest in DFT of several that annealing with the learned potential PET-MAD-S proposed. The slab is undoped, so the field of the crystal's spontaneous polarisation isn't screened by carriers. Its lowest empty level lies at its back, which narrows its gap and can take an adsorbate's electron. In the pattern that was calculated for this cell, two F in three lean into uneven bridges. Its lattice is r²SCAN+rVV10's, from our DFT code. Its free atoms were relaxed in r²SCAN in VASP, to a largest force of 0.04 eV/Å.", "threshold_in_r²SCAN": {"eV": 7.64, "between_eV": [7.604, 8.022], "found": "where the spare energy vanishes, by interpolation", "the_F_leaves_just_above_it_as": "F", "ratio_to_the_frozen_removal_energy": 1.09}, "doubts": ["Some of these results are doubtful; see the notes after them."], "the_kicked_atoms": {"about": "In r²SCAN, before the kick. Bonds are judged by distance, up to 1.25 times the covalent radii's sum, but none is counted between a compound's cations, and only one for an H on a non-metal. Bader's charges scatter by about 0.1 e between like atoms.", "kicked_mass_Da": 19.0, "depth_of_the_F_under_the_highest_atom_Å": 0.0, "bonds_to_the_rest_Å": {"F–Al": [1.68]}, "Bader_charges_e": {"the_kicked_F": -0.87, "mean_of_the_atoms_that_hold_it": {"Al": 2.42}}, "the_slab's_gap_on_these_k_points_eV": 3.96}, "frozen_removal_energy": {"about": "The energy to take the kicked atoms far away with every atom frozen, theirs and the slab's, as single points on the r²SCAN structure. The slab and the free atoms are each neutral, and each the lowest that a few starting spins led to. The other methods start from r²SCAN's electronic states, and only rVV10 has long-range dispersion. Nothing relaxes, so it's more than a desorption energy.", "eV": {"r²SCAN": 7.02, "r²SCAN+rVV10": 7.05, "PBEsol": 7.18, "RPBE": 6.68, "HSE06": 6.84}, "the_methods": "agree that it costs energy", "spread_eV": 0.49, "spread_%_of_r²SCAN's": 7.0, "moments_in_r²SCAN_μB": {"free F": 1, "the slab that is left": 1.0}}, "trials_in_r²SCAN": [{"kick_eV": 7.604, "outcome": "F comes clear, but would fall back", "after_fs": 54, "steps_calculated": 35, "highest_rise_Å": 2.93, "kinetic_energy_along_the_normal_eV": 1.33, "binding_that_remains_eV": 1.31, "spare_eV": -0.04, "gained_by_changes_of_spin_state_eV": 0.02, "drift_of_the_total_energy_%_of_the_kick": 0.8}, {"kick_eV": 8.022, "outcome": "F leaves", "after_fs": 50, "steps_calculated": 35, "highest_rise_Å": 2.94, "kinetic_energy_along_the_normal_eV": 1.77, "binding_that_remains_eV": 1.31, "spare_eV": 0.41, "gained_by_changes_of_spin_state_eV": 0.03, "drift_of_the_total_energy_%_of_the_kick": 0.6}, {"kick_eV": 10.13, "outcome": "F leaves", "after_fs": 37, "steps_calculated": 34, "highest_rise_Å": 2.86, "kinetic_energy_along_the_normal_eV": 4.04, "binding_that_remains_eV": 1.38, "spare_eV": 2.6, "gained_by_changes_of_spin_state_eV": 0.02, "drift_of_the_total_energy_%_of_the_kick": 0.7}], "the_slowest_flight_that_left": {"about": "In r²SCAN, after the kick of 8.022 eV. The rise, the kinetic energy and the pull are along the normal, for the centre of mass of the kicked atoms with any ligands that hung on them, less any that have broken away. Their moment is that within the PAW spheres, which hold only part of it.", "columns": ["fs", "rise_Å", "kinetic_energy_eV", "the_cell's_potential_energy_eV", "pull_back_eV_per_Å", "moment_μB"], "rows": [[6.18, 0.54, 6.48, 1.53, 3.8, 0.0], [13.32, 1.07, 4.62, 3.27, 3.01, 0.0], [20.29, 1.51, 3.46, 4.38, 2.26, 0.0], [30.09, 2.04, 2.46, 5.4, 1.46, 0.0], [41.41, 2.58, 1.97, 5.96, 0.71, 0.37]], "hardest_pull_eV_per_Å": 3.8, "at_a_rise_of_Å": 0.54, "as_F_comes_clear": {"angle_from_the_normal_deg": 1, "kinetic_energy_of_its_sideways_motion_eV": 0.0, "kinetic_energy_of_the_slab_eV": 0.18, "largest_move_of_an_atom_of_the_slab_Å": 0.24}}, "least_energy_of_a_particle_that_could_give_the_kick": {"about": "By the kinematics of one elastic head-on collision, from the r²SCAN threshold. They hold only for one direct hit from behind the atom, as by an electron that has crossed a thin foil, and aren't thresholds for a plasma's ions.", "an_ion_eV": {"He": 13.3, "Ne": 7.65, "Ar": 8.75, "Kr": 12.7, "Xe": 17.3}, "an_electron_keV": 62.4}, "tests_of_the_method": {"The frozen removal energy in r²SCAN on a shifted 2×2 mesh": {"eV": 7.07, "difference_eV": 0.05, "difference_%": 0.7}, "The frozen removal energy in r²SCAN with harder or semicore PAW files at 600 eV": {"eV": 7.01, "difference_eV": -0.01, "difference_%": -0.2}}, "structure": {"about": "In Å, with atoms counted from 0.", "cell": [[10.752, 0.0, 0.0], [-5.376, 9.311, 0.0], [0.0, 0.0, 24.8]], "symbols": ["N", "N", "N", "N", "N", "N", "N", "N", "N", "N", "N", "N", "Al", "Al", "Al", "Al", "Al", "Al", "Al", "Al", "Al", "Al", "Al", "Al", "N", "N", "N", "N", "N", "N", "N", "N", "N", "N", "N", "N", "Al", "Al", "Al", "Al", "Al", "Al", "Al", "Al", "Al", "Al", "Al", "Al", "N", "N", "N", "N", "N", "N", "N", "N", "N", "N", "N", "N", "Al", "Al", "Al", "Al", "Al", "Al", "Al", "Al", "Al", "Al", "Al", "Al", "N", "N", "N", "N", "N", "N", "N", "N", "N", "N", "N", "N", "Al", "Al", "Al", "Al", "Al", "Al", "Al", "Al", "Al", "Al", "Al", "Al", "H", "H", "H", "H", "H", "H", "H", "H", "H", "F", "F", "F", "F", "F", "F", "F", "F", "F"], "positions": [[-0.896, 4.656, 3.022], [-0.898, 7.759, 3.023], [-3.583, 9.309, 3.023], [1.793, 3.105, 3.023], [1.793, 6.206, 3.023], [4.48, 1.552, 3.022], [4.478, 4.656, 3.023], [4.48, 7.759, 3.022], [7.169, 0.002, 3.022], [7.169, 3.102, 3.022], [-3.583, 6.209, 3.022], [9.854, 1.552, 3.023], [-1.755, 6.144, 3.586], [3.621, 0.064, 3.586], [0.896, 1.552, 3.617], [0.823, 4.656, 3.586], [0.896, 7.759, 3.617], [3.621, 3.04, 3.586], [3.621, 6.271, 3.586], [3.621, 9.248, 3.586], [6.198, 1.552, 3.586], [6.272, 4.656, 3.617], [6.198, 7.759, 3.586], [-1.755, 3.167, 3.586], [-1.792, 6.208, 5.481], [3.584, 0.0, 5.481], [0.896, 1.552, 5.481], [0.896, 4.656, 5.481], [0.896, 7.759, 5.481], [3.584, 3.104, 5.481], [3.584, 6.208, 5.481], [8.96, 0.0, 5.481], [6.272, 1.552, 5.481], [6.272, 4.656, 5.481], [-4.48, 7.759, 5.481], [-1.792, 3.104, 5.481], [-0.896, 4.656, 6.069], [-0.896, 7.759, 6.069], [1.792, 0.0, 6.069], [1.792, 3.104, 6.069], [1.792, 6.208, 6.069], [4.48, 1.552, 6.069], [4.48, 4.656, 6.069], [4.48, 7.759, 6.069], [7.168, 0.0, 6.069], [7.168, 3.104, 6.069], [-3.584, 6.208, 6.069], [-0.896, 1.552, 6.069], [-0.921, 4.635, 7.928], [-0.862, 7.748, 7.927], [1.793, 0.002, 7.965], [1.785, 3.069, 7.927], [1.79, 6.208, 7.965], [4.51, 1.564, 7.928], [4.458, 4.676, 7.927], [4.482, 7.757, 8.009], [1.787, 9.309, 8.009], [7.165, 3.108, 7.965], [-3.591, 6.237, 7.927], [-0.892, 1.554, 8.008], [-1.792, 6.208, 8.485], [3.618, 0.0, 8.476], [0.909, 1.54, 8.632], [0.879, 4.627, 8.475], [0.9, 7.742, 8.632], [3.584, 3.104, 8.485], [3.568, 6.202, 8.625], [8.96, 0.0, 8.637], [6.275, 1.569, 8.626], [6.255, 4.684, 8.483], [-4.467, 7.771, 8.625], [8.944, 3.109, 8.625], [-1.793, 6.208, 10.326], [3.709, 0.0, 10.295], [0.962, 1.532, 10.576], [0.834, 4.549, 10.294], [0.881, 7.692, 10.578], [3.583, 3.105, 10.325], [3.535, 6.161, 10.57], [8.96, 0.0, 10.549], [6.257, 1.619, 10.573], [6.21, 4.763, 10.299], [-4.414, 7.779, 10.572], [8.911, 3.15, 10.571], [-0.88, 4.742, 10.998], [-0.979, 7.73, 10.999], [-3.347, 9.31, 11.118], [1.858, 3.162, 10.997], [1.678, 6.002, 11.117], [4.398, 1.582, 10.998], [4.495, 4.57, 11.0], [4.493, 7.738, 11.137], [7.144, 0.001, 11.142], [7.053, 3.308, 11.118], [-3.517, 6.151, 10.999], [-0.884, 1.573, 11.141], [-0.886, 7.759, 2.0], [1.787, 0.009, 2.0], [1.787, 3.095, 2.0], [1.787, 6.216, 2.0], [4.49, 4.656, 2.0], [1.787, 9.302, 2.0], [7.163, 3.113, 2.0], [7.163, 6.198, 2.0], [-0.886, 1.552, 2.0], [-2.25, 7.957, 12.322], [3.131, 1.358, 12.322], [2.3, 4.383, 12.318], [-0.059, 5.722, 12.324], [4.59, 7.564, 12.804], [6.949, 0.004, 12.808], [5.319, 3.582, 12.323], [7.676, 4.935, 12.321], [-0.789, 1.745, 12.807]], "held_atoms": [0, 1, 2, 3, 4, 5, 6, 7, 8, 9, 10, 11, 12, 13, 14, 15, 16, 17, 18, 19, 20, 21, 22, 23, 24, 25, 26, 27, 28, 29, 30, 31, 32, 33, 34, 35, 36, 37, 38, 39, 40, 41, 42, 43, 44, 45, 46, 47, 96, 97, 98, 99, 100, 101, 102, 103, 104], "kicked_atoms": [109], "direction_of_the_kick": [0, 0, 1], "moves_of_over_0.2_Å_by_the_end_of_the_trial_at_8.022_eV": {"N 78": [0.02, 0.02, 0.23], "N 82": [-0.03, -0.01, 0.23], "Al 91": [-0.02, 0.03, 0.24], "F 109": [0.0, 0.0, 2.94]}}, "notes_on_the_results": {"doubts": ["At 7.604 eV much binding remained where the trajectory stopped, 1.31 eV (17% of the kick). That usually means that the fragment still shares charge with the slab, which r²SCAN exaggerates. Any further loss to the slab is neglected.", "At 8.022 eV much binding remained where the trajectory stopped, 1.31 eV (16% of the kick). That usually means that the fragment still shares charge with the slab, which r²SCAN exaggerates. Any further loss to the slab is neglected."]}, "run_times": ["r²SCAN relaxation in VASP (114 atoms): 345 s on 32 vCPUs (AMD EPYC).", "single point in VASP (r²SCAN), 9 runs (113 to 114 atoms): 54 to 354 s each on 32 vCPUs (AMD EPYC, Intel Xeon).", "single points of a free atom or molecule in VASP, in several spin states (r²SCAN), 2 runs (1 atoms): 45 to 84 s each on 16 vCPUs (AMD EPYC).", "a leg of a r²SCAN trajectory in VASP, 3 runs (114 atoms): 1,321 to 2,295 s each on 32 vCPUs (AMD EPYC, Intel Xeon).", "single points in VASP (r²SCAN, r²SCAN+rVV10, PBEsol, RPBE), 2 runs (113 to 114 atoms): 101 to 146 s each on 32 vCPUs (AMD EPYC).", "single points of a free atom or molecule in VASP, in several spin states (r²SCAN, r²SCAN+rVV10, PBEsol, RPBE) (1 atoms): 59 s on 16 vCPUs (AMD EPYC).", "r²SCAN single point in VASP, with Bader's charges by critic2 (114 atoms): 105 s on 32 vCPUs (AMD EPYC).", "single points in VASP (r²SCAN, HSE06), 2 runs (113 to 114 atoms): 429 to 615 s each on 32 vCPUs (AMD EPYC, Intel Xeon).", "single points of a free atom or molecule in VASP, in several spin states (r²SCAN, HSE06) (1 atoms): 47 s on 16 vCPUs (AMD EPYC)."]}